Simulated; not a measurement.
{"formula": "CaLaTi2O6", "space_group": "Pc", "property": "orbital make-up of the electronic states", "method": {"name": "r²SCAN+U (U = 1.4 eV on Ti), with Löwdin's projections of the states", "program": "our DFT code", "known_error": "In our tests on eleven compounds of Cr to Ni, VASP's U, which acts on other orbitals than our DFT code's, gave the d states 1 to 9 points more of the valence edge, in one made the lowest empty state another band's, and moved the d states' centre up by up to 0.4 eV and the anion's p down by up to 0.6 in the five where those were compared, while another choice of orbitals often changes a share by 10 to 60% of itself."}, "notes": ["Our DFT code projects the states on free atoms' orbitals, made orthogonal by Löwdin's method, and our own script averages over energy, so counts and shares are approximate.", "A shell's centre is the mean energy of the middle 80% of its filled states, over all its element's atoms, and its marks are the means around their 10% and 90% points. Its count includes its share of the bonds, so a formally empty shell has one too.", "What a shell has below the lowest energy that is counted, as in the 2s bands of N, O and F, is left out, so its count can be short.", "Energies are from the valence-band top, and states are counted down to −12 eV. A shell may have gaps between its marks, so its centre is a mean and needn't be a level. Weight in a distant band can pull a mark far out, and the centre too.", "The U lowers the filled states of the shell that it acts on and raises the empty ones, so these figures depend on its size.", "The shares of the highest filled and the lowest empty state are means over any states that are degenerate with them. Those within 0.3 eV can differ, since a flatter band nearby can outweigh that state.", "The rest of the states lies in shells that aren't named, such as most elements' outer s, or in no orbital, as between the atoms. Most metals' empty p shells aren't projected on, so their neighbours' counts and shares take in part of that weight.", "The empty d shell of Ca is projected on for the shares, and not for the counts.", "The d shells of Ca and La are wide enough to take in part of the neighbours' states, so their weight in the filled states can be too high.", "The f shell of La is empty in the free atom, so its count is mixed in from other states, and its weight in the filled states depends much on the projection.", "The remaining notes are on the crystal's structure and ground state.", "r²SCAN+U can choose the wrong magnetic order, or give one to a crystal that really has none.", "A U can give moments to a compound with one d electron that really has none, as it does the metal SrVO₃, and VO₂, whose ions really pair.", "With a U, an order of the d orbitals can distort a crystal far more than it really does."], "caution": "The crystal's structure or ground state is in some doubt; see the notes after the results.", "values": {"filled_shells": {"La 5d": {"electrons_per_atom": 1.2, "centre_eV": -5.6, "lower_mark_eV": -6.8, "upper_mark_eV": -3.9}, "La 4f": {"electrons_per_atom": 0.2, "centre_eV": -4.49, "lower_mark_eV": -6.2, "upper_mark_eV": -2.4}, "Ti 3d": {"electrons_per_atom": 2.0, "centre_eV": -4.97, "lower_mark_eV": -6.8, "upper_mark_eV": -0.2}, "O 2p": {"electrons_per_atom": 5.0, "centre_eV": -5.01, "lower_mark_eV": -6.6, "upper_mark_eV": -3.5}}, "shares_within_0.3_eV_of_the_valence_band_top_percent": {"Ti 3d": 80, "O 2p": 15, "La 4f": 2, "La 5d": 2, "Ca 3d": 1, "the rest": 1}, "shares_within_0.3_eV_of_the_conduction_band_bottom_percent": {"Ti 3d": 89, "O 2p": 5, "La 5d": 3, "La 4f": 1, "Ca 3d": 1, "the rest": 1}, "shares_of_the_highest_filled_state_percent": {"Ti 3d": 76, "O 2p": 17, "La 5d": 3, "La 4f": 2, "Ca 3d": 1, "the rest": 1}, "shares_of_the_lowest_empty_state_percent": {"Ti 3d": 91, "La 5d": 4, "O 2p": 2, "Ca 3d": 1, "La 4f": 1, "the rest": 1}, "other_spins_edge_below_the_valence_band_top_eV": 3.16, "other_spins_edge_above_the_conduction_band_bottom_eV": 0.3, "top_and_bottom_have_opposite_spins": false}, "structure": {"cell": {"a": 5.499, "b": 5.527, "c": 9.522, "beta": 124.73}, "sites": [["Ca", "2a", 0, 0.2049, 0], ["La", "2a", 0.486, 0.2846, 0.4988], ["Ti", "2a", 0.2418, 0.2485, 0.7501], ["Ti", "2a", 0.7395, 0.2521, 0.2486], ["O", "2a", 0.0725, 0.0338, 0.2879], ["O", "2a", 0.3991, 0.4657, 0.2066], ["O", "2a", 0.4877, 0.0342, 0.7102], ["O", "2a", 0.5664, 0.2641, 0.9936], ["O", "2a", 0.9254, 0.229, 0.5045], ["O", "2a", 0.9919, 0.458, 0.792]], "relaxed_in": "r²SCAN+U (U = 1.4 eV on Ti)", "starting_structure": "a guess, made by putting other elements into another crystal's structure, and relaxing or resizing it with learned potentials"}, "ground_state": {"method": "r²SCAN+U", "program": "our DFT code", "energy_above_hull_meV_per_atom": 0, "magnetic_order": "ferromagnetic"}, "notes_on_the_results": {"notes": ["The remaining notes are on the crystal's structure and ground state.", "The crystal's relaxation began in space group Pmn2_1 with 20 atoms in the primitive cell, and didn't keep that symmetry.", "The electrons with a U may settle in several states, and this is the lowest that a search found in this cell."]}, "run_times": {"this_property": ["Our DFT code, r²SCAN+U single point with density of states, 2 runs (20 atoms, 144 k-points, 700-point k-mesh for the density of states, spin-polarised): 2.8 to 3.4 min each on 16 vCPUs (AMD EPYC).", "Of these, the runs added for the analysis of the shells (methods run: r²SCAN+U) used 45 vCPU-minutes.", "Of these, the runs added for the analysis of the band edges (methods run: r²SCAN+U) used 54 vCPU-minutes.", "A calculation may also rest on runs that weren't added for it."]}}